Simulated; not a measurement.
{"formula": "Sc4BBi2", "space_group": "I4/mmm", "property": "relaxed structure and formation energy", "method": {"name": "r²SCAN", "program": "dft", "known_error": "On compounds other than oxides and halides in our tests, it missed measured formation enthalpies by 0.06 eV per atom and volumes by 1.6% on average. Its competing phases and elements may have used any of our builds. Put on one zero, their energies agreed within 0.13 meV per atom in nine of ten, but about one magnetic run in fifty ended in another state."}, "notes": ["A learned potential took the relaxation's first steps, and DFT finished it. No distortion of lower symmetry was looked for, except any that an order of spins or orbitals brings, so the crystal may be unstable against one.", "The values with spin–orbit coupling rest on a further run, with no atom moved. All the others leave it out. In our tests on four compounds of Pb, formation energies lay 0.12 eV per atom below measured enthalpies on average without the coupling, and 0.03 below with it.", "The hull is built from a list of measured and predicted phases of these elements, in the same method. Most of those were relaxed by a learned potential and then loosely by DFT, which in a few left the potential's cell as it was.", "In our tests the cohesive energies of 22 transition metals missed by 0.4 eV per atom on average, and a compound carries its elements' errors in proportion.", "Without spin–orbit coupling, which lowers free atoms of Tl, Pb, Bi and Po, the cohesive energy is too high.", "The states at the Fermi level are averaged over about 0.1 eV.", "A label such as Sc1 counts that element's sites, in the structure's order.", "Our list of phases has no other structure of this formula, so none was compared."], "structure": {"cell": {"a": 4.607, "c": 15.099}, "sites": [["Sc", "4c", 0, 0.5, 0], ["Sc", "4e", 0, 0, 0.154], ["B", "2a", 0, 0, 0], ["Bi", "4e", 0, 0, 0.3551]], "relaxed_in": "r²SCAN", "before_relaxation": {"source": "a calculated one from the Alexandria database", "space_group": "I4/mmm", "cell": {"a": 4.622, "c": 15.18}, "sites": [["Sc", "4c", 0, 0.5, 0], ["Sc", "4e", 0, 0, 0.1535], ["B", "2a", 0, 0, 0], ["Bi", "4e", 0, 0, 0.3549]]}}, "values": {"formation_energy_eV_per_atom": -0.734, "energy_above_hull_meV_per_atom": 7, "cohesive_energy_eV_per_atom": 4.57, "band_gap_eV": 0.0, "states_at_fermi_level_per_eV_per_atom": 0.69, "unenhanced_sommerfeld_coefficient_mJ_per_K2_per_mol_of_atoms": 1.62, "density_g_per_cm3": 6.31, "volume_Å3_per_atom": 22.89, "magnetic_order": "none", "formation_energy_with_spin_orbit_eV_per_atom": -0.708, "band_gap_with_spin_orbit_eV": 0.0, "states_at_fermi_level_with_spin_orbit_per_eV_per_atom": 0.7, "dimensions_of_bonding": 3, "is_polar": false, "nearest_neighbours_Å": {"Sc–B": 2.3, "Sc–Bi": 3.04}, "neighbours": {"Sc1": "2 B at 2.30 Å (180° apart), 4 Bi at 3.18 Å and 8 Sc (4 at 3.26 and 4 at 3.27 Å)", "Sc2": "1 B at 2.33 Å, 5 Bi (1 at 3.04 and 4 at 3.26 Å) and 4 Sc at 3.27 Å", "B": "6 Sc (4 at 2.30 and 2 at 2.33 Å) [BSc₆ octahedron]", "Bi": "9 Sc (1 at 3.04, 4 at 3.18 and 4 at 3.26 Å)"}, "lowest_mixture_of_other_formulas": [{"formula": "Sc5Bi3", "space_group": "Pnma", "share_of_atoms": 0.571, "formation_energy_eV_per_atom": -0.711, "structure_is_from": "the Materials Project"}, {"formula": "ScB2", "space_group": "P6/mmm", "share_of_atoms": 0.214, "formation_energy_eV_per_atom": -0.903, "structure_is_from": "the Materials Project"}, {"formula": "Sc2Bi", "space_group": "P4/nmm", "share_of_atoms": 0.214, "formation_energy_eV_per_atom": -0.66, "structure_is_by_analogy": true}], "energy_above_that_mixture_meV_per_atom": 7}, "notes_on_the_results": {"notes": ["The formation energy is relative to hcp Sc (ferromagnetic in r²SCAN, unlike the real metal; the moments lower that metal by about 40 meV per Sc atom), α-rhombohedral B and rhombohedral Bi.", "The relaxed crystal is itself among the listed phases, one from Alexandria.", "No lower state came from starting with parallel or opposed spins. The first, coarse run had moments, which died in the relaxation."]}, "run_times": {"relaxation_and_ground_state": ["The learned potential PET-MAD, first guess at the structure, which DFT may not use (7 atoms): 16 s on 4 vCPUs (Intel Xeon).", "r²SCAN single point, 10 runs: from 7 s (7 atoms, 243 k-points, light settings) to 35 s (14 atoms, 128 k-points, spin-polarised, light settings) on 4 vCPUs (AMD EPYC), summing to 2.5 min.", "r²SCAN single point, 2 runs (14 atoms, 128 k-points, spin-polarised, light settings): 13 to 16 s each on 16 vCPUs (AMD EPYC).", "r²SCAN relaxation, 2 runs (7 atoms, 243 k-points, spin-polarised, 5 steps): 10 to 11 s each on 16 vCPUs (AMD EPYC).", "r²SCAN single point with band energies (7 atoms, 288 k-points, bands at 128 k-points): 10 s on 4 vCPUs (AMD EPYC).", "r²SCAN single point with density of states (7 atoms, 147 k-points, 1,176-point k-mesh for the density of states): 15 s on 4 vCPUs (AMD EPYC).", "r²SCAN+SOC single point with density of states (7 atoms, 147 k-points, 1,176-point k-mesh for the density of states): 15 s on 16 vCPUs (AMD EPYC).", "Together these used 30 vCPU-minutes."]}}